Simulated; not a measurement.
{"formula": "Na3PaU2Te6", "space_group": "C2/m", "property": "band gap", "method": {"name": "HSE06, without phonons or spin–orbit coupling", "program": "dft", "known_error": "In our tests HSE06 left no gap in two magnets that are measured to have one of about 1 eV or more."}, "notes": ["The calculation keeps the crystal's symmetry, so it could miss a gap that needs orbitals or charges to order, or atoms to pair.", "The remaining notes are on the crystal's structure and ground state.", "Few compounds of Pa have been made, so a missing competing phase is likelier than usual.", "A partly filled 5f shell has several states in r²SCAN, and a calculation can end in one that is up to 0.1 eV per atom above the lowest, with another gap and another ranking of the magnetic orders. In our tests, r²SCAN's volumes for metals with moments on uranium, plutonium or americium ran from 6% too small to 15% too large.", "The ground state's moments on protactinium and uranium are the spins alone, without the orbital moments that spin–orbit coupling brings. The real moments on protactinium and uranium, and their order, may be quite different, and in many such metals they vanish.", "DFT can miss strong correlation in the 5f bands of protactinium and uranium, so the real states at the Fermi level may be quite different.", "r²SCAN+rVV10 can give a metal moments that are too large, or that the real one lacks, and can choose the wrong order."], "caution": "Some of these results are doubtful; see the notes after them.", "structure": {"cell": {"a": 7.604, "b": 13.269, "c": 8.001, "beta": 108.69}, "sites": [["Na", "2a", 0, 0, 0], ["Na", "4g", 0, 0.3319, 0], ["Pa", "2d", 0, 0.5, 0.5], ["U", "4h", 0, 0.1657, 0.5], ["Te", "4i", 0.2516, 0, 0.745], ["Te", "8j", 0.2461, 0.3347, 0.7438]], "relaxed_in": "r²SCAN+rVV10", "starting_structure": "a calculated one from the Alexandria database"}, "values": {"band_gap_eV": 0.0}, "ground_state": {"method": "r²SCAN+rVV10", "program": "dft", "energy_above_hull_meV_per_atom": 8, "band_gap_eV": 0.0, "band_gap_with_spin_orbit_eV": 0.0, "magnetic_order": "antiferromagnetic", "kind_of_order_is_decided_in_this_method": false}, "notes_on_the_results": {"notes": ["HSE06's state is the lower of two that were found with the d or f orbitals filled differently, by 11 meV per atom.", "The remaining notes are on the crystal's structure and ground state.", "The magnetic order is undecided, since the lowest states are too close to rank with confidence.", "Spin–orbit coupling takes the ground state's density of states at the Fermi level from 0.27 to 0.34 per eV per atom."]}, "run_times": {"this_property": ["HSE06 single point with band energies, 3 runs (24 atoms, 12 k-points, bands at 7 k-points, spin-polarised): 28 to 54 min each on 32 vCPUs (Intel Xeon), summing to 2.2 h.", "PBEsol+U single point, 3 runs (24 atoms, 4 k-points, spin-polarised): 92 s to 3.6 min each on 4 vCPUs (Intel Xeon), summing to 7.0 min.", "PBEsol+U search for the lowest filling of the orbitals (24 atoms, 4 k-points, spin-polarised, light settings): 25 min on 4 vCPUs (Intel Xeon).", "HSE06 single point with band energies, with its SCF unconverged, 2 runs (24 atoms, 12 k-points, bands at 7 k-points, spin-polarised): 9.1 to 13 min each on 32 vCPUs (Intel Xeon).", "Together these used 83 vCPU-hours."]}}